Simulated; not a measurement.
{"formula": "K2CdSnCl6", "space_group": "R3", "property": "band gap", "method": {"name": "HSE06, without phonons or spin–orbit coupling, but for the values that name the coupling", "program": "dft", "known_error": "In our tests on 31 oxides and halides of Zn, Cd, Ga, In, Ge, Sn or Sb, HSE06's gap was nearly always narrower than the measured one, by 0.55 eV on average."}, "notes": ["The change that spin–orbit coupling makes to the gap is from HSE06 made self-consistent with it.", "Coordinates of k are in the reciprocal axes of the conventional cell."], "structure": {"cell": {"a": 7.456, "c": 18.014}, "sites": [["K", "3a", 0, 0, 0], ["K", "3a", 0, 0, 0.5002], ["Cd", "3a", 0, 0, 0.7273], ["Sn", "3a", 0, 0, 0.2281], ["Cl", "9b", 0.0051, 0.4121, 0.4692], ["Cl", "9b", 0.0863, 0.7304, 0.3059]], "relaxed_in": "r²SCAN+rVV10", "starting_structure": "a calculated one from the Alexandria database"}, "values": {"band_gap_eV": 3.2, "gap_type": "indirect", "valence_top_at": "zone-boundary point k = (0, 0.5, 1)", "conduction_bottom_at": "zone-boundary point k = (0.5, 0, 0.5)", "least_direct_gap_eV": 3.73, "least_direct_gap_at": "zone-boundary point k = (0.5, 0, 0.5)", "band_gap_with_spin_orbit_eV": 3.17, "least_direct_gap_with_spin_orbit_eV": 3.71}, "ground_state": {"method": "r²SCAN+rVV10", "program": "dft", "energy_above_hull_meV_per_atom": 46, "band_gap_eV": 2.66, "band_gap_with_spin_orbit_eV": 2.64, "magnetic_order": "none"}, "run_times": {"this_property": ["HSE06 single point with band energies, 3 runs (10 atoms): from 13 s (16 k-points, bands at 1 k-point) to 29 s (3×3×3 k-mesh, bands at 3 k-points) on 16 vCPUs (Intel Xeon), summing to 67 s.", "HSE06+SOC single point with band energies (10 atoms, 16 k-points, bands at 1 k-point): 2.0 min on 16 vCPUs (Intel Xeon).", "Together these used 50 vCPU-minutes."]}}